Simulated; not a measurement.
{"material": "amorphous SiO₂/largely crystalline HfO₂ with an oxide layer of 75% Ce and 25% Ac", "family": "dipole layers between amorphous silica and largely crystalline hafnia", "design": {"dopant": "Ac", "codopant": "Ce", "share": 75}, "added_cations_1e14_per_cm2": {"Ac": 1.81, "Ce": 5.44}, "method": "Learned potentials made this structure. NEP89 quenched the two films, and PET-MAD relaxed them, and then, with every mass set to 25 u, melted the middle of the stack at 5000 K, held it at 3200 K for 4.5 ps, cooled it to 1400 K in 9 ps and then to 100 K, and relaxed it. r²SCAN at 500 eV (PAW, Γ point, dipole correction) then relaxed it for up to 12 steps, towards 0.12 eV/Å. Atoms tagged 0 stayed where the potentials put them, and those tagged 2 moved as one body. The undoped stacks' and crystalline oxides' values were calculated beforehand in the DFT code, with the same PAW files. A threshold shift is the vacuum step of a blank, which is the same stack with a layer of HfO₂, less this stack's.", "check_against_measurements": "This method missed its check: for six elements, differences between mean shifts were 0.32 V off, where 0.25 was allowed and predicting no change gives 0.44. That supports a large change's direction, and not its size. The other quantities are unchecked. No measured shift was compared for Ac. No measured shift was compared for Ce.", "limits": "There is no silicon channel, gate metal or fixed charge, and the layer was put at the interface by hand. The potentials have no explicit long-range electrostatics. PET-MAD's energies favour large dipoles more than r²SCAN's do, so it probably exaggerates differences between layers. The slab's free faces can set its gap. The melt's height is fixed by an assumed volume for each oxide, which the added thickness mostly repeats.", "note": "This is one small glass. Its step scatters from glass to glass by 0.6 to 1.2 V, depending on the layer, so only the mean of many is a prediction. A state's shares are as the DFT code divides it among the atoms, and another division would give other shares.", "zero_of_the_shifts": "The blank only adds HfO₂ to HfO₂, which should shift nothing, yet its vacuum step lies 0.26 ± 0.05 V from that of the stack with no layer, for an unknown cause. So the zero of these shifts is unsure by about that much, and those from the blank were mostly more negative than the measured ones.", "threshold_shift_of_all_cells_V": {"mean": -0.595, "standard_error": 0.069, "cells": 121, "mean_from_the_stack_with_no_layer": -0.328}, "left_out_of_the_mean_because": "the gap was under 0.2 eV", "r2SCAN": {"vacuum_step_hafnia_less_silica_eV": 0.752, "slab_gap_eV": 0.199, "highest_filled_state_shares": {"O": 0.95, "Si": 0.0, "Hf": 0.05, "Ce": 0.0, "Ac": 0.0}, "lowest_empty_state_shares": {"O": 0.04, "Si": 0.0, "Hf": 0.0, "Ce": 0.96, "Ac": 0.0}, "threshold_shift_V": -1.5, "largest_force_left_eV_per_angstrom": 0.308, "dopants": {"Ac": {"effective_coordination_number": 6.34, "oxygen_bond_angstrom": 2.618, "share_of_its_oxygens_on_Si": 0.33, "share_of_its_oxygens_on_Hf": 0.92}, "Ce": {"effective_coordination_number": 4.55, "oxygen_bond_angstrom": 2.181, "share_of_its_oxygens_on_Si": 0.3, "share_of_its_oxygens_on_Hf": 0.7}}, "Si_O_Si_bridges": 41, "oxygens_on_one_Si": 14, "O_O_bonds": 0}, "structure_from_the_learned_potentials": {"cell_angstrom": [10.5, 10.5, 30.0], "elements": "O Si Si O Si Si O O O O O O O O Si Si O Si O O Si O Si O O O O O O O O O Si Si Si Si O Si O O O O O O O O O Si Si Si O O Si O Si Si Si O O Si O Si O O O O O O O O Si O O O O Hf O Hf Hf O O Hf O O Hf O O O O O O O O O Hf O O O O Hf Hf O Hf Hf Hf O O Hf O Hf O O Hf Hf Hf O Hf O Hf Hf O Hf O O O O O O O O O O O O Hf O O Hf O O Hf Hf O O O O O O Ce O Ac Ce Ac O O O Ce Ce Ce Ce O O O O O O O", "tags": "00111101010010011110101010000111100000111001111110000100010111100000100121211221211121122222111212121221122221222221121211111112212111122221121211111111111111111111111", "positions_angstrom": [[3.792, 8.636, 7.83], [7.759, 6.128, 6.097], [9.157, 1.128, 9.547], [6.878, 9.683, 11.818], [10.416, 8.881, 9.058], [2.45, 8.889, 10.746], [2.529, 9.743, 5.901], [3.828, 4.867, 9.92], [0.84, 8.974, 7.704], [9.832, 7.34, 9.081], [9.82, 1.981, 8.233], [0.315, 0.647, 6.213], [0.844, 9.026, 10.37], [5.934, 2.507, 5.807], [5.158, 8.145, 8.572], [6.395, 0.314, 12.924], [7.291, 2.353, 16.09], [3.211, 0.999, 9.235], [4.895, 10.442, 13.362], [5.305, 6.587, 8.189], [3.365, 3.648, 10.932], [7.894, 6.068, 7.708], [5.991, 3.209, 11.657], [7.062, 10.428, 5.761], [8.983, 5.136, 10.122], [6.581, 5.103, 5.649], [7.075, 1.338, 7.959], [5.059, 8.904, 5.524], [7.426, 7.683, 5.688], [8.67, 5.432, 15.61], [5.352, 8.361, 10.174], [5.768, 2.953, 10.056], [8.006, 5.683, 11.386], [0.003, 4.905, 6.236], [1.467, 10.311, 6.986], [2.9, 5.617, 6.03], [6.392, 8.9, 7.829], [5.436, 4.038, 6.114], [6.018, 5.408, 15.27], [4.462, 3.557, 12.111], [2.704, 8.823, 12.305], [0.161, 3.307, 6.083], [8.515, 2.015, 5.91], [6.088, 7.398, 12.839], [2.821, 7.466, 10.049], [7.594, 1.274, 10.116], [2.924, 2.23, 10.262], [0.908, 3.746, 15.48], [6.192, 1.643, 9.235], [7.073, 1.446, 6.341], [10.377, 5.223, 7.835], [4.625, 1.343, 8.538], [3.629, 8.592, 6.194], [7.47, 7.085, 10.742], [6.535, 8.962, 6.19], [9.963, 1.967, 6.613], [4.356, 5.309, 8.454], [8.525, 10.478, 16.413], [9.2, 5.596, 5.515], [7.281, 0.754, 15.712], [3.215, 10.175, 10.122], [6.403, 8.157, 11.449], [9.311, 10.044, 9.092], [1.372, 5.433, 5.562], [4.016, 4.548, 5.443], [2.956, 5.472, 7.656], [5.168, 4.098, 7.73], [2.117, 0.875, 8.06], [0.422, 3.925, 13.914], [3.246, 7.139, 5.623], [9.157, 5.873, 8.688], [6.432, 1.874, 12.388], [4.273, 7.528, 24.557], [7.465, 1.138, 20.01], [0.776, 10.342, 24.512], [5.614, 0.376, 20.219], [4.347, 3.931, 20.756], [0.775, 3.722, 23.022], [4.276, 8.974, 23.035], [0.22, 7.854, 16.969], [6.028, 5.137, 22.54], [2.543, 2.969, 20.278], [7.767, 3.695, 20.922], [4.315, 9.312, 20.926], [4.275, 3.721, 23.024], [7.481, 0.414, 14.116], [7.846, 9.18, 20.926], [6.027, 10.387, 22.55], [0.774, 5.088, 24.497], [7.773, 10.341, 24.511], [7.777, 5.089, 24.497], [2.526, 5.136, 22.541], [1.875, 7.679, 14.794], [2.216, 2.847, 15.662], [8.814, 8.515, 16.592], [7.773, 2.284, 24.553], [10.155, 6.596, 19.82], [7.773, 7.528, 24.555], [1.607, 0.759, 13.426], [6.024, 6.384, 24.127], [4.47, 9.964, 17.407], [4.273, 2.282, 24.555], [0.775, 8.976, 23.037], [9.474, 4.855, 20.362], [0.564, 8.054, 19.046], [2.526, 2.607, 22.74], [9.525, 7.861, 22.745], [7.775, 8.975, 23.036], [9.524, 10.388, 22.555], [7.009, 7.796, 19.781], [6.024, 7.861, 22.744], [2.524, 10.388, 22.552], [9.524, 6.382, 24.127], [9.523, 1.14, 24.136], [2.525, 6.383, 24.127], [2.63, 2.913, 18.352], [8.361, 3.918, 16.872], [0.775, 2.284, 24.552], [7.291, 6.6, 14.35], [6.024, 1.136, 24.134], [0.716, 6.594, 12.044], [2.349, 6.845, 16.687], [9.113, 7.892, 14.628], [3.802, 1.358, 20.694], [0.837, 9.144, 20.841], [5.455, 6.511, 19.365], [6.93, 4.507, 11.712], [9.524, 2.609, 22.741], [4.279, 10.34, 24.509], [2.228, 7.151, 18.595], [4.276, 5.087, 24.497], [9.912, 9.802, 18.587], [7.696, 6.101, 20.538], [9.278, 3.971, 18.588], [2.551, 10.248, 20.468], [9.526, 5.136, 22.539], [6.023, 2.608, 22.741], [7.774, 3.723, 23.022], [2.526, 7.862, 22.745], [5.806, 0.222, 16.094], [6.163, 4.739, 20.193], [2.525, 1.138, 24.135], [6.476, 4.357, 18.084], [0.775, 7.528, 24.556], [8.667, 5.929, 12.814], [10.066, 1.553, 10.809], [1.181, 1.294, 20.005], [2.62, 9.904, 18.49], [0.764, 2.202, 12.49], [6.91, 7.892, 15.805], [1.143, 1.162, 17.371], [5.641, 6.5, 17.104], [4.494, 3.006, 16.805], [7.927, 7.528, 18.096], [4.947, 1.193, 18.437], [3.785, 5.416, 16.89], [0.103, 6.458, 14.214], [9.328, 0.405, 20.344], [3.14, 9.559, 14.235], [1.341, 6.001, 10.341], [1.126, 5.3, 15.951], [3.067, 0.272, 16.04], [0.771, 3.866, 20.876], [10.179, 2.984, 16.267], [5.828, 9.299, 18.829], [1.935, 4.119, 11.487], [4.02, 8.127, 16.474]]}, "structure_after_r2SCAN": {"cell_angstrom": [10.5, 10.5, 30.0], "elements": "O Si Si O Si Si O O O O O O O O Si Si O Si O O Si O Si O O O O O O O O O Si Si Si Si O Si O O O O O O O O O Si Si Si O O Si O Si Si Si O O Si O Si O O O O O O O O Si O O O O Hf O Hf Hf O O Hf O O Hf O O O O O O O O O Hf O O O O Hf Hf O Hf Hf Hf O O Hf O Hf O O Hf Hf Hf O Hf O Hf Hf O Hf O O O O O O O O O O O O Hf O O Hf O O Hf Hf O O O O O O Ce O Ac Ce Ac O O O Ce Ce Ce Ce O O O O O O O", "tags": "00111101010010011110101010000111100000111001111110000100010111100000100121211221211121122222111212121221122221222221121211111112212111122221121211111111111111111111111", "positions_angstrom": [[3.792, 8.636, 7.83], [7.759, 6.128, 6.097], [9.186, 1.146, 9.58], [6.701, 9.716, 11.828], [10.424, 8.887, 9.069], [2.451, 8.891, 10.748], [2.529, 9.743, 5.901], [3.829, 4.884, 9.929], [0.84, 8.974, 7.704], [9.835, 7.346, 9.082], [9.82, 1.981, 8.233], [0.315, 0.647, 6.213], [0.842, 9.028, 10.39], [5.934, 2.507, 5.807], [5.158, 8.145, 8.572], [6.186, 0.38, 12.883], [6.753, 2.362, 16.038], [3.204, 1.022, 9.241], [4.623, 10.688, 13.162], [5.305, 6.587, 8.189], [3.34, 3.67, 10.936], [7.894, 6.068, 7.708], [5.978, 3.236, 11.638], [7.062, 10.428, 5.761], [8.91, 5.202, 10.144], [6.581, 5.103, 5.649], [7.075, 1.338, 7.959], [5.059, 8.904, 5.524], [7.426, 7.683, 5.688], [8.532, 5.608, 15.457], [5.228, 8.41, 10.158], [5.778, 2.96, 10.043], [7.891, 5.784, 11.368], [0.003, 4.905, 6.236], [1.467, 10.311, 6.986], [2.9, 5.617, 6.03], [6.392, 8.9, 7.829], [5.436, 4.038, 6.114], [6.068, 5.19, 15.445], [4.44, 3.534, 12.107], [2.747, 8.68, 12.282], [0.161, 3.307, 6.083], [8.515, 2.015, 5.91], [5.856, 7.403, 12.798], [2.755, 7.462, 9.995], [7.608, 1.275, 10.114], [2.898, 2.298, 10.198], [0.284, 3.794, 15.233], [6.203, 1.638, 9.239], [7.073, 1.446, 6.341], [10.377, 5.223, 7.835], [4.625, 1.343, 8.538], [3.629, 8.592, 6.194], [7.32, 7.157, 10.699], [6.535, 8.962, 6.19], [9.963, 1.967, 6.613], [4.356, 5.309, 8.454], [7.946, 10.503, 16.542], [9.2, 5.596, 5.515], [6.762, 0.748, 15.734], [3.179, 10.214, 10.158], [6.244, 8.192, 11.45], [9.334, 10.06, 9.113], [1.372, 5.433, 5.562], [4.016, 4.548, 5.443], [2.956, 5.472, 7.656], [5.168, 4.098, 7.73], [2.117, 0.875, 8.06], [-0.205, 3.93, 13.658], [3.246, 7.139, 5.623], [9.157, 5.873, 8.688], [6.476, 1.927, 12.373], [3.701, 7.533, 24.433], [6.97, 1.116, 19.907], [0.204, 10.348, 24.388], [5.09, 0.394, 20.18], [3.754, 3.929, 20.633], [0.203, 3.728, 22.898], [3.704, 8.979, 22.911], [-0.242, 7.727, 16.861], [5.455, 5.143, 22.416], [1.975, 2.986, 20.106], [7.203, 3.69, 20.787], [3.756, 9.33, 20.796], [3.702, 3.727, 22.9], [7.123, 0.365, 14.186], [7.285, 9.214, 20.824], [5.455, 10.393, 22.426], [0.202, 5.093, 24.373], [7.201, 10.347, 24.387], [7.205, 5.094, 24.373], [1.953, 5.142, 22.417], [1.526, 7.88, 14.776], [1.494, 2.716, 15.164], [8.341, 8.546, 16.712], [7.2, 2.289, 24.429], [9.69, 6.608, 19.766], [7.2, 7.534, 24.431], [1.438, 0.544, 13.233], [5.452, 6.389, 24.003], [3.953, 9.964, 17.415], [3.701, 2.287, 24.431], [0.203, 8.981, 22.913], [8.902, 4.879, 20.234], [0.173, 7.975, 18.944], [1.954, 2.613, 22.616], [8.953, 7.866, 22.621], [7.203, 8.98, 22.912], [8.952, 10.393, 22.431], [6.406, 7.782, 19.794], [5.452, 7.866, 22.62], [1.952, 10.394, 22.428], [8.952, 6.388, 24.003], [8.951, 1.146, 24.012], [1.952, 6.389, 24.003], [2.072, 2.915, 18.152], [7.748, 4.093, 16.619], [0.203, 2.29, 24.428], [7.014, 6.642, 14.382], [5.452, 1.142, 24.01], [0.528, 6.653, 12.06], [1.968, 6.823, 16.573], [8.652, 8.11, 14.662], [3.237, 1.376, 20.563], [0.29, 9.145, 20.704], [4.87, 6.517, 19.337], [6.855, 4.575, 11.696], [8.952, 2.614, 22.617], [3.707, 10.345, 24.385], [1.819, 7.016, 18.476], [3.704, 5.093, 24.373], [9.384, 9.608, 18.429], [7.15, 6.109, 20.476], [8.563, 4.265, 18.359], [1.995, 10.28, 20.362], [8.954, 5.142, 22.415], [5.451, 2.614, 22.617], [7.202, 3.728, 22.898], [1.953, 7.868, 22.621], [5.252, 0.21, 15.991], [5.579, 4.732, 20.138], [1.953, 1.144, 24.011], [5.801, 4.362, 18.036], [0.203, 7.534, 24.432], [8.465, 6.154, 12.797], [10.096, 1.617, 10.82], [0.611, 1.281, 19.808], [2.072, 9.836, 18.386], [0.699, 2.248, 12.642], [6.451, 7.871, 15.8], [0.605, 1.154, 17.207], [5.182, 6.482, 17.121], [4.072, 2.948, 16.661], [7.335, 7.496, 18.101], [4.439, 1.195, 18.369], [3.395, 5.409, 16.572], [-0.28, 6.765, 14.261], [8.808, 0.325, 20.216], [2.988, 9.631, 14.202], [1.3, 6.037, 10.471], [0.788, 5.292, 15.667], [2.623, 0.332, 15.975], [0.179, 3.835, 20.71], [9.596, 3.125, 16.127], [5.316, 9.317, 18.78], [1.938, 4.151, 11.563], [3.623, 8.123, 16.437]]}, "run_times": ["melt and quench of 2 cells with the learned potential PET-MAD, 64 runs (167 atoms): 2,176 to 5,663 s each on 4 vCPUs (AMD EPYC, Intel Xeon).", "r²SCAN relaxation, 126 runs (167 atoms): 623 to 8,731 s each on 16 vCPUs (AMD EPYC, Intel Xeon).", "HSE06 single point, 4 runs (167 atoms): 1,169 to 1,828 s each on 16 vCPUs (AMD EPYC, Intel Xeon).", "r²SCAN relaxation, with no result as it passed its time limit: 21,604 s on 16 vCPUs (Intel Xeon)."]}